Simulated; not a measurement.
{"formula": "AgBiMo2O8", "space_group": "I-4", "property": "Seebeck coefficient against doping and temperature", "of": {"carriers": "electrons"}, "method": {"name": "Boltzmann equation at a constant relaxation time, on HSE06's bands with spin–orbit coupling, as our own script fitted them to its levels and r²SCAN's", "program": "The DFT code and BoltzTraP2 26.3.1", "known_error": "In our only tests with gaps over 1 eV in r²SCAN, on three oxides and TiCoSb, whose gaps reach 2.2 eV, it fell short of all 14 measured coefficients, typically by a third."}, "notes": ["BoltzTraP2 interpolated the bands from 160 k-points that symmetry leaves distinct, and misses further points near the edges by about 2 meV.", "Each mass is that of one parabolic band with as many electrons and the same conductivity or Seebeck coefficient.", "The values without an axis are for grains of all orientations side by side.", "While one sign of carrier conducts, the coefficient depends on how the relaxation time changes with energy, and not on its length. The second set of values has scattering in proportion to the density of states, which in doped crystals missed measurements by more, nearly always falling short, and sometimes had the wrong sign.", "The highest power factor is sought among the dopings of 10¹⁷ to 10²¹ per cm³ that give the coefficient the carriers' own sign, and leave the Fermi level within 0.5 eV of the gap.", "Doping only moves the Fermi level in the static crystal's bands, which is crude at 10²¹ per cm³. Phonon drag and polarons are left out, and whether the crystal can be so doped or so heated isn't calculated.", "The remaining notes are on the crystal's structure and ground state.", "r²SCAN puts Cu's and Ag's filled d levels too high, so such a compound's gap is typically 0.8 to 1.5 eV too narrow, and can close.", "With spin–orbit coupling a gap in r²SCAN is usually too narrow, so it needn't be nearer the real one than the gap without."], "structure": {"cell": {"a": 5.286, "c": 11.486}, "sites": [["Ag", "2a", 0, 0, 0], ["Bi", "2c", 0, 0.5, 0.25], ["Mo", "2b", 0, 0, 0.5], ["Mo", "2d", 0, 0.5, 0.75], ["O", "8g", 0.1443, 0.238, 0.4126], ["O", "8g", 0.1559, 0.7398, 0.8319]], "relaxed_in": "r²SCAN", "starting_structure": "a calculated one from the Open Quantum Materials Database"}, "values": {"net_doping_per_cm3": [1e+18, 1e+19, 1e+20, 1e+21], "seebeck_coefficient_microvolt_per_K": {"300 K": [-602, -404, -215, -73], "600 K": [-696, -498, -303, -128], "900 K": [-744, -546, -348, -160]}, "seebeck_coefficient_with_scattering_by_density_of_states_microvolt_per_K": {"300 K": [-541, -344, -160, -32], "600 K": [-635, -437, -243, -83], "900 K": [-692, -494, -298, -122]}, "seebeck_coefficient_by_axis_microvolt_per_K": {"a": {"300 K": [-604, -406, -216, -77], "600 K": [-702, -503, -308, -135], "900 K": [-751, -553, -356, -167]}, "c": {"300 K": [-597, -400, -210, -62], "600 K": [-681, -482, -286, -104], "900 K": [-720, -522, -324, -130]}}, "conductivity_over_relaxation_time_1e18_per_ohm_m_s": {"300 K": [0.02, 0.2, 2.0, 16], "600 K": [0.017, 0.17, 1.7, 15], "900 K": [0.015, 0.15, 1.5, 14]}, "conductivity_over_relaxation_time_by_axis_1e18_per_ohm_m_s": {"a": {"300 K": [0.022, 0.22, 2.1, 19], "600 K": [0.02, 0.2, 1.9, 18], "900 K": [0.018, 0.18, 1.8, 16]}, "c": {"300 K": [0.016, 0.16, 1.6, 12], "600 K": [0.013, 0.13, 1.3, 10], "900 K": [0.011, 0.11, 1.0, 8.6]}}, "fermi_level_above_the_conduction_band_bottom_eV": {"300 K": [-0.12, -0.06, 0.01, 0.14], "600 K": [-0.29, -0.17, -0.05, 0.12], "900 K": [-0.49, -0.31, -0.13, 0.08]}, "conductivity_mass_in_electron_masses": {"300 K": [1.4, 1.4, 1.4, 1.7], "600 K": [1.6, 1.6, 1.6, 1.9], "900 K": [1.8, 1.8, 1.9, 2.1]}, "seebeck_mass_in_electron_masses": {"300 K": [2.3, 2.3, 2.3, 2.5], "600 K": [2.4, 2.4, 2.4, 2.4], "900 K": [2.3, 2.3, 2.3, 2.2]}, "highest_power_factor_over_relaxation_time_1e10_W_per_m_K2_s": {"300 K": 10, "600 K": 25, "900 K": 35}, "doping_at_that_power_factor_per_cm3": {"300 K": 3e+20, "600 K": 7e+20, "900 K": 9e+20}, "seebeck_coefficient_at_that_power_factor_microvolt_per_K": {"300 K": -138, "600 K": -154, "900 K": -172}, "gap_of_these_bands_eV": 2.95}, "ground_state": {"method": "r²SCAN", "program": "dft", "energy_above_hull_meV_per_atom": 0, "magnetic_order": "none"}, "notes_on_the_results": {"notes": ["The bands are r²SCAN's, corrected by a fit to HSE06's own levels at 38 k-points. Near the edges the fit misses a point that is left out of it by about 4 meV, on average.", "The bands have a gap of 2.95 eV, against a gap of 1.94 eV in r²SCAN with spin–orbit coupling.", "Within 0.3 eV of their bottom, the conduction bands have minima at a point near k = (0.42, 0.05, 0.01) (4 valleys, in one spin–orbit branch). Here k is in the reciprocal axes of the conventional cell. Valleys with a barrier of under 15 meV between them count as one. Where the coupling parts the spins, a valley that is named for a point may lie beside it."]}, "run_times": {"this_property": ["r²SCAN+SOC single point with band energies, 5 runs (12 atoms, 75 k-points): from 9 s (bands at 8 k-points) to 20 s (bands at 77 k-points) on 16 vCPUs (AMD EPYC), summing to 78 s.", "Gaussian-process model of a hybrid's correction to the bands, 3 runs: 1 to 2 s each on 4 vCPUs (Intel Xeon), summing to 4 s.", "HSE06+SOC single point with band energies, 2 runs (12 atoms, 32 k-points, light settings): 93 s (bands at 12 k-points) and 2.4 min (bands at 18 k-points) on 16 vCPUs (AMD EPYC).", "BoltzTraP2, band interpolation and Boltzmann transport (12 atoms, 16 bands, 160 irreducible k-points): 8 s on 4 vCPUs (Intel Xeon).", "BoltzTraP2, band interpolation and search for valleys (12 atoms, 16 bands, 160 irreducible k-points): 4 s on 4 vCPUs (Intel Xeon).", "Together these used 85 vCPU-minutes."]}}